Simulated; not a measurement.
{"material": "amorphous SiO₂/largely crystalline HfO₂ with an oxide layer of 75% Pm and 25% Lu", "family": "dipole layers between amorphous silica and largely crystalline hafnia", "design": {"dopant": "Pm", "codopant": "Lu", "share": 25}, "added_cations_1e14_per_cm2": {"Lu": 1.81, "Pm": 5.44}, "method": "Learned potentials made this structure. NEP89 quenched the two films, and PET-MAD relaxed them, and then, with every mass set to 25 u, melted the middle of the stack at 5000 K, held it at 3200 K for 4.5 ps, cooled it to 1400 K in 9 ps and then to 100 K, and relaxed it. r²SCAN in our DFT code at 500 eV (PAW, Γ point, dipole correction) then relaxed it for up to 12 steps, towards 0.12 eV/Å. Atoms tagged 0 stayed where the potentials put them, and those tagged 2 moved as one body. The undoped stacks' and crystalline oxides' values were calculated beforehand in our DFT code, with the same PAW files. A threshold shift is the vacuum step of a blank, which is the same stack with a layer of HfO₂, less this stack's. The learned potential is poor for open 4f shells, so it melted La in place of Pm, and only the DFT relaxation tells the two apart. There Pm is trivalent, with its 4f electrons held in the core, so their levels are left out of the gap.", "check_against_measurements": "This method missed its check: for six elements, differences between mean shifts were 0.32 V off, where 0.25 was allowed and predicting no change gives 0.44. That supports a large change's direction, and not its size. The other quantities are unchecked. No measured shift was compared for Lu. No measured shift was compared for Pm.", "limits": "There is no silicon channel, gate metal or fixed charge, and the layer was put at the interface by hand. The potentials have no explicit long-range electrostatics. PET-MAD's energies favour large dipoles more than r²SCAN's do, so it probably exaggerates differences between layers. The slab's free faces can set its gap. The melt's height is fixed by an assumed volume for each oxide, which the added thickness mostly repeats.", "note": "This is one small glass. Its step scatters from glass to glass by 0.6 to 1.2 V, depending on the layer, so only the mean of many is a prediction. A state's shares are as our DFT code divides it among the atoms, and another division would give other shares.", "caution": "Some of these results are doubtful; see the notes after them.", "zero_of_the_shifts": "The blank only adds HfO₂ to HfO₂, which should shift nothing, yet its vacuum step lies 0.26 ± 0.05 V from that of the stack with no layer, for an unknown cause. So the zero of these shifts is unsure by about that much, and those from the blank were mostly more negative than the measured ones.", "threshold_shift_of_all_cells_V": {"mean": -0.465, "standard_error": 0.071, "cells": 128, "mean_from_the_stack_with_no_layer": -0.201}, "r2SCAN": {"vacuum_step_hafnia_less_silica_eV": -0.757, "slab_gap_eV": 4.022, "highest_filled_state_shares": {"Si": 0.01, "O": 0.93, "Hf": 0.02, "Pm": 0.01, "Lu": 0.04}, "lowest_empty_state_shares": {"Si": 0.0, "O": 0.43, "Hf": 0.53, "Pm": 0.02, "Lu": 0.01}, "threshold_shift_V": -1.075, "largest_force_left_eV_per_angstrom": 0.116, "dopants": {"Lu": {"effective_coordination_number": 5.3, "oxygen_bond_angstrom": 2.203, "share_of_its_oxygens_on_Si": 0.18, "share_of_its_oxygens_on_Hf": 0.82}, "Pm": {"effective_coordination_number": 5.18, "oxygen_bond_angstrom": 2.376, "share_of_its_oxygens_on_Si": 0.35, "share_of_its_oxygens_on_Hf": 0.65}}, "Si_O_Si_bridges": 43, "oxygens_on_one_Si": 10, "O_O_bonds": 0}, "structure_from_the_learned_potentials": {"cell_angstrom": [10.5, 10.5, 30.0], "elements": "Si O O O O Si O Si O O O O O O O O Si O O O O Si Si O Si Si Si Si O O O O O O O O O Si O O O Si Si O O O Si O Si Si Si Si O O Si O O O O O O O Si Si O O Si Si O Si O O Hf O O O Hf O O Hf O Hf Hf Hf O O O Hf Hf Hf O O O O O O O O O O O Hf O Hf Hf O O O Hf Hf O Hf O Hf O O O O O Hf Hf O O O O O Hf O O O O Hf Hf O Hf O O O O O O O Hf Hf Pm O Pm Pm O O O O O Pm Lu O Pm O O O O Lu O Pm", "tags": "11111001100110100000000001110111011111111100100110011011011010110000000121211111112121121212121212212222112111111121222221222111221221112222122211111111111111111111", "positions_angstrom": [[9.527, 7.787, 14.575], [4.709, 2.983, 16.168], [7.283, 2.026, 13.724], [0.251, 6.811, 14.849], [3.984, 10.264, 10.754], [8.188, 0.898, 7.124], [1.486, 5.811, 5.476], [2.575, 9.608, 11.315], [9.71, 8.577, 13.124], [5.612, 6.841, 7.472], [10.018, 4.666, 8.735], [8.099, 3.374, 10.429], [2.312, 9.975, 12.85], [2.063, 1.444, 8.096], [8.907, 9.237, 10.566], [3.98, 1.221, 6.147], [5.26, 0.381, 6.718], [0.76, 6.857, 7.791], [5.217, 0.581, 8.318], [10.128, 4.132, 6.228], [8.543, 2.496, 7.451], [6.962, 6.324, 8.271], [1.515, 7.2, 6.385], [6.756, 0.891, 6.312], [4.861, 9.972, 9.426], [2.467, 6.338, 11.27], [9.571, 2.654, 10.666], [8.46, 1.136, 13.156], [9.312, 0.175, 6.15], [2.844, 3.043, 11.977], [5.43, 3.549, 11.14], [1.503, 5.858, 12.493], [3.102, 7.544, 6.598], [1.127, 0.326, 17.364], [4.505, 4.062, 13.709], [4.872, 7.775, 14.282], [6.291, 9.456, 10.032], [0.192, 4.877, 12.446], [1.479, 10.369, 10.345], [10.336, 1.768, 9.51], [6.624, 5.467, 9.643], [3.955, 2.834, 14.73], [1.259, 4.335, 6.189], [4.125, 8.691, 8.733], [1.697, 5.808, 9.964], [7.865, 5.227, 7.405], [2.407, 1.551, 6.465], [7.496, 7.67, 12.009], [8.056, 6.294, 12.646], [0.943, 5.465, 8.612], [9.067, 4.085, 7.484], [7.758, 9.169, 9.405], [4.095, 1.426, 13.979], [0.387, 9.993, 8.015], [8.51, 8.936, 12.093], [9.337, 1.544, 11.837], [1.448, 0.438, 5.769], [7.722, 10.191, 12.763], [2.361, 2.958, 15.057], [7.754, 7.709, 8.704], [0.16, 3.7, 11.282], [8.077, 10.421, 8.47], [6.808, 4.346, 10.824], [4.119, 3.99, 12.06], [0.643, 8.482, 5.832], [5.111, 9.277, 6.393], [0.287, 9.986, 6.392], [4.492, 8.036, 7.276], [2.027, 2.975, 5.732], [0.948, 0.635, 9.016], [1.867, 4.512, 7.692], [2.62, 7.954, 11.229], [8.494, 9.734, 22.986], [8.944, 7.933, 18.678], [4.613, 9.727, 24.472], [3.503, 2.68, 20.912], [7.461, 3.245, 19.343], [6.321, 7.66, 19.605], [7.306, 2.39, 17.582], [4.357, 4.408, 20.261], [7.844, 4.137, 15.428], [4.576, 8.161, 20.407], [0.659, 0.972, 24.083], [10.231, 9.373, 17.481], [7.379, 0.985, 22.703], [3.466, 7.989, 18.726], [3.779, 6.252, 20.877], [5.91, 0.98, 24.096], [10.094, 7.882, 20.418], [3.251, 6.218, 22.992], [3.257, 9.77, 20.814], [1.804, 9.72, 24.51], [8.758, 6.252, 20.847], [4.613, 6.222, 24.474], [3.282, 4.656, 18.649], [1.806, 6.217, 24.511], [9.257, 8.799, 15.781], [7.058, 6.234, 24.524], [1.808, 2.719, 24.51], [6.969, 6.393, 17.043], [4.663, 4.478, 22.508], [0.661, 7.971, 24.087], [4.659, 0.975, 22.511], [0.66, 4.47, 24.086], [7.585, 6.35, 18.835], [0.92, 5.138, 17.199], [4.616, 2.73, 24.465], [3.449, 6.278, 16.236], [8.193, 2.244, 15.685], [2.347, 6.335, 17.88], [3.65, 9.77, 15.984], [4.492, 0.835, 20.337], [6.281, 4.853, 19.654], [10.213, 4.627, 20.326], [9.906, 0.984, 22.499], [8.847, 4.654, 18.777], [9.91, 7.979, 22.503], [4.663, 7.97, 22.514], [9.863, 9.734, 24.457], [5.91, 4.48, 24.098], [8.496, 6.234, 22.992], [0.796, 6.262, 19.914], [7.381, 7.982, 22.706], [7.059, 2.731, 24.518], [7.056, 9.731, 24.516], [3.408, 1.218, 18.414], [5.449, 1.484, 17.396], [5.849, 9.901, 20.843], [2.132, 0.97, 22.695], [9.865, 6.228, 24.465], [8.693, 2.75, 20.801], [8.494, 2.734, 22.988], [3.249, 9.721, 22.993], [8.834, 9.59, 20.894], [2.891, 9.754, 17.75], [5.344, 10.248, 18.443], [9.908, 4.482, 22.502], [2.137, 7.969, 22.702], [7.381, 4.487, 22.708], [2.133, 4.47, 22.697], [0.691, 3.069, 19.655], [9.867, 2.73, 24.459], [5.912, 7.977, 24.101], [3.249, 2.722, 22.988], [10.47, 0.893, 20.181], [5.663, 2.317, 19.494], [5.426, 10.104, 14.216], [1.677, 2.851, 17.413], [3.855, 5.552, 11.547], [9.482, 5.889, 12.036], [7.035, 5.111, 12.279], [0.69, 9.22, 19.441], [10.001, 2.827, 16.398], [2.606, 7.872, 14.77], [7.315, 9.579, 19.329], [6.525, 0.662, 15.944], [1.415, 1.776, 13.298], [0.024, 4.066, 13.802], [8.992, 0.186, 18.385], [8.234, 6.693, 14.246], [1.506, 8.205, 17.032], [9.88, 4.86, 15.697], [9.548, 1.076, 14.348], [5.719, 5.796, 15.33]]}, "structure_after_r2SCAN": {"cell_angstrom": [10.5, 10.5, 30.0], "elements": "Si O O O O Si O Si O O O O O O O O Si O O O O Si Si O Si Si Si Si O O O O O O O O O Si O O O Si Si O O O Si O Si Si Si Si O O Si O O O O O O O Si Si O O Si Si O Si O O Hf O O O Hf O O Hf O Hf Hf Hf O O O Hf Hf Hf O O O O O O O O O O O Hf O Hf Hf O O O Hf Hf O Hf O Hf O O O O O Hf Hf O O O O O Hf O O O O Hf Hf O Hf O O O O O O O Hf Hf Pm O Pm Pm O O O O O Pm Lu O Pm O O O O Lu O Pm", "tags": "11111001100110100000000001110111011111111100100110011011011010110000000121211111112121121212121212212222112111111121222221222111221221112222122211111111111111111111", "positions_angstrom": [[9.755, 7.874, 14.458], [4.902, 3.216, 16.041], [7.473, 2.077, 13.671], [0.529, 6.964, 14.735], [3.982, 10.305, 10.738], [8.188, 0.898, 7.124], [1.486, 5.811, 5.476], [2.581, 9.671, 11.334], [9.873, 8.633, 12.991], [5.612, 6.841, 7.472], [10.018, 4.666, 8.735], [8.153, 3.379, 10.424], [2.352, 10.08, 12.869], [2.063, 1.444, 8.096], [8.918, 9.272, 10.534], [3.98, 1.221, 6.147], [5.26, 0.381, 6.718], [0.76, 6.857, 7.791], [5.217, 0.581, 8.318], [10.128, 4.132, 6.228], [8.543, 2.496, 7.451], [6.962, 6.324, 8.271], [1.515, 7.2, 6.385], [6.756, 0.891, 6.312], [4.861, 9.972, 9.426], [2.518, 6.398, 11.224], [9.623, 2.645, 10.634], [8.624, 1.138, 13.132], [9.312, 0.175, 6.15], [2.896, 3.142, 11.976], [5.495, 3.591, 11.144], [1.608, 5.846, 12.438], [3.102, 7.544, 6.598], [1.294, 0.568, 17.219], [4.576, 4.256, 13.638], [5.012, 7.987, 14.196], [6.288, 9.452, 10.033], [0.314, 4.859, 12.348], [1.475, 10.393, 10.352], [10.333, 1.776, 9.437], [6.664, 5.475, 9.647], [4.092, 3.004, 14.652], [1.259, 4.335, 6.189], [4.125, 8.691, 8.733], [1.725, 5.867, 9.929], [7.865, 5.227, 7.405], [2.407, 1.551, 6.465], [7.611, 7.67, 12.012], [8.22, 6.297, 12.616], [0.943, 5.465, 8.612], [9.067, 4.085, 7.484], [7.753, 9.17, 9.402], [4.26, 1.591, 13.913], [0.387, 9.993, 8.015], [8.586, 8.964, 12.07], [9.427, 1.504, 11.768], [1.448, 0.438, 5.769], [7.816, 10.196, 12.813], [2.506, 3.059, 15.036], [7.754, 7.709, 8.704], [0.247, 3.675, 11.202], [8.077, 10.421, 8.47], [6.883, 4.368, 10.836], [4.172, 4.09, 12.002], [0.643, 8.482, 5.832], [5.111, 9.277, 6.393], [0.287, 9.986, 6.392], [4.492, 8.036, 7.276], [2.027, 2.975, 5.732], [0.948, 0.635, 9.016], [1.867, 4.512, 7.692], [2.628, 8.02, 11.256], [8.684, 9.94, 22.771], [9.134, 8.14, 18.458], [4.803, 9.933, 24.258], [3.659, 2.888, 20.713], [7.619, 3.478, 19.155], [6.503, 7.89, 19.384], [7.452, 2.564, 17.444], [4.545, 4.595, 20.059], [8.032, 4.256, 15.314], [4.755, 8.362, 20.197], [0.849, 1.179, 23.868], [10.406, 9.595, 17.305], [7.569, 1.191, 22.488], [3.619, 8.176, 18.538], [3.965, 6.453, 20.658], [6.101, 1.186, 23.882], [10.265, 8.096, 20.21], [3.441, 6.424, 22.777], [3.437, 9.974, 20.595], [1.994, 9.926, 24.296], [8.955, 6.455, 20.632], [4.804, 6.428, 24.259], [3.437, 4.818, 18.464], [1.996, 6.424, 24.296], [9.451, 8.913, 15.634], [7.249, 6.44, 24.31], [1.999, 2.925, 24.295], [7.036, 6.585, 16.838], [4.854, 4.684, 22.294], [0.852, 8.177, 23.873], [4.85, 1.181, 22.296], [0.851, 4.676, 23.872], [7.736, 6.568, 18.586], [1.08, 5.285, 17.093], [4.806, 2.936, 24.251], [3.59, 6.459, 16.08], [8.387, 2.394, 15.601], [2.495, 6.493, 17.749], [3.78, 9.941, 15.832], [4.648, 1.053, 20.162], [6.454, 5.091, 19.453], [10.386, 4.826, 20.1], [10.096, 1.191, 22.284], [9.006, 4.864, 18.559], [10.101, 8.185, 22.289], [4.854, 8.176, 22.299], [10.054, 9.94, 24.242], [6.1, 4.686, 23.884], [8.687, 6.44, 22.777], [0.974, 6.47, 19.696], [7.572, 8.188, 22.491], [7.249, 2.937, 24.304], [7.246, 9.938, 24.301], [3.56, 1.489, 18.204], [5.577, 1.724, 17.263], [6.039, 10.126, 20.654], [2.323, 1.176, 22.48], [10.055, 6.434, 24.25], [8.853, 2.946, 20.588], [8.685, 2.941, 22.773], [3.44, 9.927, 22.779], [8.994, 9.802, 20.68], [3.057, 9.977, 17.624], [5.401, 10.45, 18.303], [10.098, 4.688, 22.288], [2.327, 8.175, 22.487], [7.571, 4.693, 22.493], [2.323, 4.676, 22.482], [0.821, 3.214, 19.469], [10.057, 2.936, 24.244], [6.102, 8.184, 23.886], [3.439, 2.928, 22.774], [10.511, 1.09, 19.966], [5.808, 2.571, 19.337], [5.552, 10.281, 14.205], [1.812, 3.022, 17.325], [3.93, 5.631, 11.419], [9.606, 5.874, 11.93], [7.161, 5.136, 12.279], [0.851, 9.484, 19.283], [10.191, 2.97, 16.293], [2.754, 8.116, 14.73], [7.464, 9.804, 19.12], [6.631, 0.775, 15.882], [1.564, 1.885, 13.356], [0.172, 4.068, 13.719], [9.145, 0.423, 18.186], [8.508, 6.722, 14.192], [1.667, 8.428, 16.879], [10.046, 5.0, 15.587], [9.764, 1.129, 14.273], [5.698, 6.048, 15.18]]}, "notes_on_the_results": {"known_limit": "Where our DFT code holds a lanthanide's 4f shell in the core, it uses pslibrary's PAW files with an added f projector. That projector was set by agreement with VASP, so a repeat in VASP isn't wholly independent. "}, "run_times": ["melt and quench of 2 cells with the learned potential PET-MAD, 64 runs (164 atoms): 3,929 to 6,379 s each on 4 vCPUs (AMD EPYC).", "r²SCAN relaxation in our DFT code, 128 runs (164 atoms): 197 to 1,053 s each on 16 vCPUs (AMD EPYC, Intel Xeon).", "HSE06 single point in our DFT code, 4 runs (164 atoms): 778 to 956 s each on 16 vCPUs (AMD EPYC, Intel Xeon)."]}